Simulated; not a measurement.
{"formula": "CaSbF6", "space_group": "R-3", "property": "a calculation that gave no result", "of": {"calculation": "magnetocrystalline anisotropy", "settings": {"functional": "r2SCAN", "self-consistent": false}}, "method": {"name": "magnetocrystalline anisotropy, for the crystal as relaxed in r²SCAN", "program": "dft"}, "notes": ["The remaining notes are on the crystal's structure and ground state.", "r²SCAN can choose the wrong magnetic order, or give one to a crystal that really has none."], "caution": "The crystal's structure or ground state is in some doubt; see the notes after the results.", "structure": {"cell": {"a": 5.684, "c": 15.035}, "sites": [["Ca", "3a", 0, 0, 0], ["Sb", "3b", 0, 0, 0.5], ["F", "18f", 0.0186, 0.4059, 0.2453]], "relaxed_in": "r²SCAN", "starting_structure": "a calculated one from the Materials Project"}, "ground_state": {"method": "r²SCAN", "program": "dft", "energy_above_hull_meV_per_atom": 155, "magnetic_order": "antiferromagnetic"}, "notes_on_the_results": {"notes": ["The anisotropy is not settled, since second variation couldn't be solved, and self-consistent runs alone aren't made for an order of so low a symmetry. The finest k-mesh has 60 points, with a smearing of 0.05 eV.", "The remaining notes are on the crystal's structure and ground state.", "Where a spin is spread over several atoms, as here, the gap in r²SCAN was typically about half of HSE06's in our tests.", "By the formula's charges, its Sb has a partly filled s shell, so in the real crystal those ions may split into two valences, and have no moments. In our tests the lowest forms of BaBiO₃, SrBiO₃ and BiO₂ had two Bi sites and no moments."]}, "run_times": {"this_calculation": ["r²SCAN single point with force-theorem magnetic anisotropy, stopped by an error (16 atoms, 60 k-points, spin-polarised): 41 s on 16 vCPUs (AMD EPYC).", "r²SCAN single point (16 atoms, 60 k-points, spin-polarised): 10 s on 16 vCPUs (AMD EPYC).", "pymatgen, Ewald sums of magnetic dipoles: 2 s on 4 vCPUs (AMD EPYC).", "Together these used 14 vCPU-minutes."]}}